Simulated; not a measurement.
{"formula": "MoSi2", "space_group": "I4/mmm", "property": "relaxed structure and ground state", "method": {"name": "vdW-DF-cx", "program": "VASP 6.6.1", "in_general": "The crystal is relaxed with density functional theory in VASP, a plane-wave PAW code, using vdW-DF-cx, a nonlocal van der Waals functional, with spin. DFT starts from a learned potential's guess (PET-MAD or PET-OMat) where that lies near the starting structure, and from the starting structure too where the guess goes far. A few collinear magnetic orders are tried wherever a moment survives, and the relaxation keeps the starting symmetry unless such an order lowers it. All this is at 0 K, for perfectly ordered crystals, without zero-point energy, spin–orbit coupling or a Hubbard U. VASP gives the energies, forces and stresses, and our own optimiser moves the atoms and the cell, with the stress corrected for the finite cutoff."}, "values": {"volume_Å3_per_atom": 13.41, "density_g_per_cm3": 6.28, "formation_energy_eV_per_atom": -0.54, "band_gap_eV": 0.0, "magnetic_order": "none"}, "structure": {"cell": {"a": 3.203, "c": 7.847}, "sites": [["Mo", "2a", 0, 0, 0], ["Si", "4e", 0, 0, 0.3352]], "relaxed_in": "vdW-DF-cx", "starting_structure": "a measured one from the Crystallography Open Database", "before_relaxation": {"space_group": "I4/mmm", "cell": {"a": 3.2, "c": 7.861}, "sites": [["Mo", "2a", 0, 0, 0], ["Si", "4e", 0, 0, 0.333]]}}, "measured": ["Measured at an unlisted temperature: a = 3.200 Å and c = 7.861 Å (Zeitschrift für Physikalische Chemie (Leipzig) 128, 39, 1927; COD 1010282). Cells that old were often given in kX units, and so may be 0.2% too short. The relaxed volume is the same. In the measured cell, the relaxed fractional coordinates put every atom within 0.02 Å of its measured place."], "notes_on_the_results": {"notes": ["Relaxed MoSi₂: space group I4/mmm, 3 atoms in the primitive cell, 13.41 Å³ per atom, 6.28 g/cm³", "Neighbours: Mo has 10 Si (8 at 2.61 and 2 at 2.63 Å) and 4 Mo at 3.20 Å. Si has 5 Si (1 at 2.59 and 4 at 2.63 Å) and 5 Mo (4 at 2.61 and 1 at 2.63 Å).", "Formation energy: −0.540 eV per atom, from bcc Mo (space group Im-3m) and Si (space group Fd-3m).", "Magnetism: no moments. No lower state came from starting with parallel spins.", "Band gap (vdW-DF-cx): none, so it is a metal. Its electrons could fill whole bands, but these overlap the next by at least 0.91 eV. The density of states at the Fermi level, averaged over about 0.1 eV, is 0.08 per eV per atom."]}, "run_times": {"this_calculation": ["VASP, vdW-DF-cx single point, 3 runs (3 atoms, light settings): from 18 s (576 k-points) to 26 s (576 k-points, spin-polarised) on 16 vCPUs, summing to 66 s.", "The learned potential PET-OMat, finite-difference Hessian to precondition DFT's relaxation, 2 runs (3 atoms): 9 to 15 s each on 4 vCPUs (Intel Xeon).", "VASP, vdW-DF-cx relaxation, 2 runs (3 atoms, 3 steps): 48 s (512 k-points) and 1.8 min (3,087 k-points) on 16 vCPUs.", "VASP, vdW-DF-cx single point with band energies (3 atoms, 1,125 k-points, bands at 284 k-points): 40 s on 16 vCPUs (Intel Xeon).", "Together these used 72 vCPU-minutes."]}}